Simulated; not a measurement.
{"step": "cyclo[CCCH2CH2CCCHCH]* + O* → cyclo[CCCH2CHCCCHCH]* + OH*", "face": "Ir(100)", "about": "Part of a network of reactions for the thermal atomic layer deposition of Ir on itself. The slab was cut from the crystal at rev-vdW-DF2's lattice (a = 3.859 Å), and is 7.7 Å thick, with its lowest 60% of atoms held. In rev-vdW-DF2 its surface energy is 22% above that of the lowest face that was tried, (111). In rev-vdW-DF2's tests of this slab with Cl, CO and an adatom, a finer k-mesh than the energies' moved an energy of adsorption by up to 0.009 eV (0.5%), a wider cell (where the site was the same) by 0.02 eV (0.9%), and more held layers by 0.06 eV (3.3%), where the percentages are of those energies' mean size. This face is as it was cut. A real clean Ir(100) takes on a denser, nearly hexagonal top layer, which many adsorbates undo, and which wasn't calculated.", "method": "Plane-wave PAW DFT in our DFT code. rev-vdW-DF2 made the structures and vibrations, from starts that learned potentials proposed, and r²SCAN+rVV10, optB88-vdW and RPBE are single points on those structures. optB88-vdW is close kin to rev-vdW-DF2, so their agreement shows little, and RPBE has no dispersion, so it binds large fragments too weakly. A star marks what is adsorbed. Each fragment is alone in its cell on a clean face, where a film that grows is crowded and rough. Energies are electronic, with no zero-point energy unless they say so. The slab is Ir80, with its lowest 48 atoms held, in a cell of 1.19 nm² by 25 Å, with a dipole correction. Its k-mesh is 2×2 shifted for structures and 3×3 shifted for energies, which are extrapolated from a Gaussian smearing of 0.2 eV. Each energy had a search for lower electronic states. rev-vdW-DF2's also tested for a magnet, and the other methods have spin only where it found one. Wavenumbers are with the slab held still, so by the reduced mass the stretch of a bond to one of its atoms is too low, by up to about half where that atom is much the lighter. Reactants and products are each at their lowest found, and apart, from runs that aren't among those timed here. Atoms count as bonded within 1.22 times the sum of their covalent radii plus 0.1 Å, and hollows of different stacking aren't told apart.", "search": "The learned potential PET-MAD began 18 scans and 40 guesses with the bonds half made, and refined the lowest, which it also tried at 24 other places. Another learned potential climbed from 32 copies of the lowest tops. DFT tried 2 of the lowest paths, and a lower one may exist. Moves between sites and conformers are taken to be faster than the step. One calculator jumped between all these structures, which is the likely cause of any warning on its trajectory's energy.", "known_errors": ["Against 15 barriers of small molecules on Ru, Rh, Ir and NiAl, derived from measurements (three are those of functionals that match molecular beams, one of them RPBE), the mean absolute error was 0.41 eV (46% of the mean size) in rev-vdW-DF2, 0.50 (55%) in r²SCAN+rVV10, 0.35 (39%) in optB88-vdW and 0.16 (18%) in RPBE. On average rev-vdW-DF2 put the 7 from the gas 0.56 eV (77%) too low, the 5 splittings on the surface 0.29 eV (31%) too low and the 3 recombinations 0.28 eV (22%) too high. In rev-vdW-DF2, 29 differences between them of over 0.2 eV (0.87 on average) were 58% off, and 86% had the right sign. So rev-vdW-DF2 missed our pass mark (0.2 eV and 25%, with differences under 50% off and 85% right in sign). RPBE met it. Trends between faces are barely tested. No measured case had a halogen, a precursor or a large ligand, or was on Mo or a silicide.", "A random 162 steps were searched again on PET-MAD alone, about three times as hard and from another seed. In rev-vdW-DF2 its top was over 0.1 eV lower (about 14% of a typical barrier) in 24, and that much higher in 11. Only 10 of the lower ones were converged saddles that lead to the products, and those were at most 0.5 eV lower.", "As a test of the program alone, VASP made r²SCAN+rVV10 single points on the same structures for 1099 steps of smaller fragments without spin. Its barriers differed from our DFT code's by a mean 0.004 eV (0.6% of their mean size), and by at most 0.03."], "outcome": "The top is a saddle that was converged on DFT's forces, with a negative curvature along its mode. DFT relaxations from its two sides gave the structures before and after it. Those could stop at 0.05 eV/Å, so either may be a shelf and no true minimum.", "top_above_the_reactants_eV": {"rev-vdW-DF2": 1.15, "r²SCAN+rVV10": 1.2, "optB88-vdW": 1.21, "RPBE": 1.27, "range": "0.12 eV, 10% of their mean size (0.06 eV without RPBE)"}, "reaction_energy_eV": {"rev-vdW-DF2": -0.1, "r²SCAN+rVV10": -0.22, "optB88-vdW": -0.04, "RPBE": -0.03, "range": "0.19 eV, of values near zero (0.18 eV without RPBE)", "signs": "too near zero to tell"}, "rates": {"about": "By transition-state theory, at kT/h over the highest in free energy of the top and the two sides, with no tunnelling, diffusion or count of equivalent paths. Where two fragments meet, a constant is per site, and is to be multiplied by both coverages. The adsorbate's atoms vibrate harmonically on a rigid slab, with imaginary modes and those under 50 cm⁻¹ raised to that, which understates the entropy of what is loosely bound.", "°C": [200, 300, 400], "forward": {"rev-vdW-DF2_zero_point_change_to_the_top_eV": -0.18, "rev-vdW-DF2_prefactor_over_the_top_at_300_°C_per_s": "6.3e+12", "log10_rate_constant_per_s": {"rev-vdW-DF2": [2.5, 4.3, 5.6], "r²SCAN+rVV10": [1.8, 3.8, 5.2], "optB88-vdW": [1.8, 3.8, 5.2], "RPBE": [1.1, 3.2, 4.7], "range": [1.4, 1.1, 0.9], "range_without_RPBE": [0.7, 0.5, 0.4]}}, "backward": {"rev-vdW-DF2_zero_point_change_to_the_top_eV": -0.18, "rev-vdW-DF2_prefactor_over_the_top_at_300_°C_per_s": "8.4e+12", "log10_rate_constant_per_s": {"rev-vdW-DF2": [1.5, 3.5, 5.0], "r²SCAN+rVV10": [-0.4, 2.0, 3.7], "optB88-vdW": [1.5, 3.6, 5.0], "RPBE": [0.9, 3.0, 4.6], "range": [1.9, 1.6, 1.3], "range_without_RPBE": [1.9, 1.6, 1.3]}}}, "in_rev-vdW-DF2": {"apart": {"cyclo[CCCH2CH2CCCHCH]*": "C to 2 Ir (×4); C to 1 Ir (×2)", "O*": "O to 2 Ir", "cyclo[CCCH2CHCCCHCH]*": "C to 2 Ir (×4); C to 1 Ir (×3)", "OH*": "O to 2 Ir"}, "along_the_path": {"before": {"eV_against_the_top_on_the_structures_mesh": -1.14, "parting_C3–H4_Å": 1.1, "forming_H4–O15_Å": 2.26, "bonded": "C to 2 Ir (×4); C to 1 Ir (×2); O to 2 Ir"}, "top": {"eV_against_the_top_on_the_structures_mesh": 0.0, "parting_C3–H4_Å": 1.55, "forming_H4–O15_Å": 1.11, "bonded": "C to 2 Ir (×4); C to 1 Ir (×2); O to 2 Ir"}, "after": {"eV_against_the_top_on_the_structures_mesh": -0.74, "parting_C3–H4_Å": 2.43, "forming_H4–O15_Å": 0.98, "bonded": "C to 2 Ir (×4); C to 1 Ir (×3); O to 2 Ir"}}, "at_the_top": {"bonds_to_the_slab_Å": {"C1–Ir(s)": [2.07, 2.16], "C2–Ir(s)": [2.1, 2.14], "C9–Ir(s)": [2.11, 2.11], "C10–Ir(s)": [2.08, 2.17], "C11–Ir(s)": [2.18], "C13–Ir(s)": [2.18], "O15–Ir(s)": [2.05, 2.06]}, "own_bonds_Å": {"C1–C2": 1.45, "C2–C3": 1.45, "C3–C6": 1.55, "C6–C9": 1.53, "C9–C10": 1.45, "C10–C11": 1.46, "C1–C13": 1.46, "C11–C13": 1.44}, "bader_charge_e": -1.2, "bader_charges_e": {"C1": -0.2, "C2": -0.2, "C3": -0.13, "C6": 0.05, "C9": -0.21, "C10": -0.21, "C11": -0.06, "C13": -0.06, "O15": -0.89}, "work_function_eV": {"clean": 5.81, "with_it": 4.83}, "d_band_centre_of_the_bonded_atoms_when_clean_eV": -2.02, "largest_move_of_a_slab_atom_Å": 0.33, "wavenumbers_cm-1": "833i 163 209 226 254 266 325 347 364 380 401 407 448 469 503 543 625 656 691 785 818 847 850 864 914 917 998 1005 1057 1098 1121 1135 1181 1231 1271 1284 1296 1340 1379 1419 2877 2945 2963 3052 3063", "structure_Å": "C1 0.00 0.00 1.55; C2 -1.45 -0.11 1.56; C3 -2.29 -0.67 2.61; H4 -3.68 -0.33 2.03; H5 -2.50 -0.07 3.50; C6 -2.19 -2.21 2.80; H7 -1.64 -2.45 3.73; H8 -3.20 -2.63 2.90; C9 -1.50 -2.81 1.58; C10 -0.05 -2.95 1.56; C11 0.94 -2.21 2.33; H12 1.82 -2.73 2.73; C13 0.96 -0.77 2.33; H14 1.86 -0.28 2.72; O15 -4.67 -0.16 1.54; Ir(s) 0.90 -1.49 0.27; Ir(s) 0.70 1.28 0.09; Ir(s) -1.98 -1.48 0.01; Ir(s) -2.02 1.26 0.06; Ir(s) -2.06 -4.19 0.09; Ir(s) 0.68 -4.23 0.09; Ir(s) -4.75 -1.55 0.03; Ir(s) -4.75 1.29 0.09"}}, "run_times": ["a search for a fragment's poses with the learned potential PET-MAD (94 atoms): 715 s on 16 vCPUs (AMD EPYC).", "a search for a step's saddles with the learned potential PET-MAD (95 atoms): 1,100 s on 16 vCPUs (AMD EPYC).", "rev-vdW-DF2 search for a saddle and its ends in our DFT code, with the learned potential PET-MAD choosing the steps (95 atoms): 2,246 s on 16 vCPUs (Intel Xeon).", "rev-vdW-DF2 relaxation of a slab in our DFT code (80 atoms): 58 s on 16 vCPUs (Intel Xeon).", "rev-vdW-DF2 single point on a slab in our DFT code, with a search for lower electronic states, 3 runs (80 to 95 atoms): 29 to 641 s each on 16 vCPUs (AMD EPYC, Intel Xeon).", "r²SCAN+rVV10 single point on a slab in our DFT code, with a search for lower electronic states, 2 runs (80 to 95 atoms): 193 to 381 s each on 16 vCPUs (AMD EPYC, Intel Xeon).", "optB88-vdW single point on a slab in our DFT code, with a search for lower electronic states, 2 runs (80 to 95 atoms): 49 to 89 s each on 16 vCPUs (AMD EPYC).", "RPBE single point on a slab in our DFT code, with a search for lower electronic states, 2 runs (80 to 95 atoms): 56 to 75 s each on 16 vCPUs (AMD EPYC, Intel Xeon).", "searches for saddles and their ends with a learned potential, and not DFT (95 atoms): 11 s on one shared H100.", "rev-vdW-DF2 force constants of an adsorbate by finite differences in our DFT code, 3 runs (95 atoms): 561 to 1,166 s each on 16 vCPUs (AMD EPYC, Intel Xeon)."]}